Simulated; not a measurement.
{"formula": "Be2SnGeP4", "space_group": "I-4", "property": "point defect", "of": {"defect": "P vacancy"}, "method": {"name": "r²SCAN supercell at one k-point, searched from several starting structures in PBEsol, corrected for its size, and set against HSE06's band edges", "program": "VASP 6.6.1, with our DFT code for the band edges and the permittivity, and pydefect 0.10.1 for the correction", "known_error": "Seven anion vacancies' levels were 0.6 eV from measured ones on average; formation energies were 0.5 eV off for Schottky and Frenkel pairs, nearly all in halides, and a like calculation of neutral oxygen vacancies was 0.8 eV off."}, "notes": ["Charges from +3 to −1 were calculated, in a supercell of 48 atoms whose images lie 9.9 Å apart. There, at one mean-value k-point, away from Γ, VASP relaxed twelve defect structures with PBEsol, and then, with r²SCAN, the best at each charge that the defect held. A relaxation stops, often at its first step in the second functional, once it is predicted to gain under 4 meV more in the first or 8 meV in the second, and that gain is counted. One that runs out of steps may have up to 50 meV left. The size correction (after Kumagai and Oba) uses a static permittivity of 11.3 to 11.4 by axis.", "The remaining notes are on the crystal's structure and ground state.", "The gap in r²SCAN is typically 20 to 30% too narrow, by our tests."], "structure": {"cell": {"a": 5.298, "c": 10.646}, "sites": [["Be", "2a", 0, 0, 0], ["Be", "2c", 0, 0.5, 0.25], ["Sn", "2b", 0, 0, 0.5], ["Ge", "2d", 0, 0.5, 0.75], ["P", "8g", 0.2121, 0.235, 0.1302]], "relaxed_in": "r²SCAN", "starting_structure": "a calculated one from the Open Quantum Materials Database"}, "values": {"host_band_gap_eV": 1.63, "stable_charges": [1, 0, -1], "transition_levels": [{"charges": "+1/0", "above_valence_band_eV": 0.58, "below_conduction_band_eV": 1.05}, {"charges": "0/-1", "above_valence_band_eV": 1.11, "below_conduction_band_eV": 0.52}], "formation_energy_with_fermi_level_at_valence_band_top_eV": {"+1": 1.28, "0": 1.86, "-1": 2.97}, "formation_energy_with_fermi_level_in_mid_gap_eV": 1.86, "growth_for_these_energies": {"favours_the_defect": "most", "chemical_potentials_from_elements_at_0_K_eV": {"P": -0.49}, "in_equilibrium_with": ["the phases into which the crystal would decompose, in its place", "solid BeP₂ from the Materials Project", "solid Be₃P₂ (structure by analogy)"]}, "opposite_growth": {"chemical_potentials_from_elements_at_0_K_eV": {"P": -0.11}, "in_equilibrium_with": ["the phases into which the crystal would decompose, in its place", "elemental Sn", "solid SnP from our own calculations"], "adds_to_formation_energy_eV": 0.38}, "unpaired_electrons": {"+1": 0, "0": 1, "-1": 0}, "capture_of_a_carrier": {"charge_before": 1, "captures": "electron", "zero_phonon_line_eV": 1.05, "relaxation_energy_eV": 0.19, "mean_phonon_energy_meV": 33, "huang_rhys_factor": 5.8, "classical_barrier_to_nonradiative_capture_eV": 0.94, "emission_peak_if_radiative_eV": 0.85, "emission_width_at_300_K_eV": 0.25}}, "ground_state": {"method": "r²SCAN", "program": "our DFT code", "energy_above_hull_meV_per_atom": 15, "magnetic_order": "none"}, "notes_on_the_results": {"notes": ["Aligned by the mean electrostatic potential, HSE06's valence-band top lies 0.29 eV below r²SCAN's, and its conduction-band bottom 0.16 eV above r²SCAN's, whose gap is 1.18 eV with the supercell's settings. These values leave out spin–orbit coupling, which narrows the ground state's gap by 0.03 eV. Unless it is said below, a deep level stays put while those edges move, so its depth changes by that edge's shift.", "At a charge of +1, its 2 nearest Be (at first 2.18 to 2.20 Å away) move about 0.4 Å outwards, its nearest Ge (at first 2.35 Å away) moves about 0.1 Å inwards, and its nearest Sn (at first 2.49 Å away) moves about 0.35 Å inwards. At a charge of 0, with one unpaired electron and 51% of the atoms' spin on one Ge and one Sn, its 2 nearest Be (at first 2.18 to 2.20 Å away) move about 0.4 Å outwards, its nearest Ge (at first 2.35 Å away) moves about 0.15 Å inwards, and its nearest Sn (at first 2.49 Å away) moves about 0.4 Å inwards. At a charge of −1, its 2 nearest Be (at first 2.18 to 2.20 Å away) move about 0.3 Å outwards, its nearest Ge (at first 2.35 Å away) moves about 0.2 Å inwards, and its nearest Sn (at first 2.49 Å away) moves about 0.5 Å inwards.", "These energies put the crystal 15 meV per atom above its competing phases of other formulas, which is within the functional's error, so it is taken as level with them, which narrows the chemical potentials' range or fixes them.", "At a charge of +1 the defect can capture an electron from the conduction-band bottom, which frees 1.05 eV. The atoms then move, by 2.3 amu^½ Å in mass-weighted distance, and give 0.19 eV to phonons, so the emission peaks at 0.85 eV. Of that relaxation, 0.03 eV is the correction for the cell's size, mostly for the ions' polarisation beyond it. The motion and its forces are only those within the cell. By the forces that set off that motion, the phonons' mean energy is 33 meV, and so the Huang–Rhys factor is 5.8. That makes the band 0.19 eV wide at half its height in the cold, and 0.25 eV at 300 K. The two states' parabolas cross 0.94 eV up, which is the classical barrier to capture without light. Any error in HSE06's gap passes into these energies. Stiff modes rule the phonons' mean energy, so the Huang–Rhys factor is a lower bound. In our tests in GaN, this method's emission peaks were 0.15 to 0.9 eV too low."]}, "run_times": {"this_property": ["Our DFT code, r²SCAN single point (8 atoms, 75 k-points): 8 s on 4 vCPUs (Intel Xeon Platinum 8259CL).", "Our DFT code, HSE06 single point with band energies, 2 runs (8 atoms, 5×5×5 k-mesh): 53 s (bands at 1 k-point) and 65 s (bands at 3 k-points) on 16 vCPUs (Intel Xeon).", "Our DFT code, r²SCAN single point with band energies (8 atoms, 128 k-points, bands at 4 k-points): 6 s on 4 vCPUs (AMD EPYC).", "Our DFT code, r²SCAN DFPT Γ-point phonons, permittivity and Born charges with their ground state (8 atoms, 144 k-points, further k-points of its own for the field's response): 26 s on 16 vCPUs (AMD EPYC).", "pydefect, finite-size charge corrections, 12 runs: 1 to 3 s each on 4 vCPUs, summing to 16 s.", "Its runs, timed or not, include those on the perfect crystal, and any on an element, but not those behind its hull of competing phases."]}}